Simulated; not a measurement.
{"formula": "Sr2(NO3)(OH)3", "space_group": "P-62m", "property": "point defect", "of": {"defect": "H vacancy"}, "method": {"name": "HSE06 supercell at one k-point, with the atoms held where r²SCAN left them after a search in PBEsol, and corrected for its size", "program": "VASP 6.6.1, with our DFT code for the band gap and the permittivities, and pydefect 0.10.1 for the correction"}, "notes": ["Only the nearest neighbours are listed, so longer bonds may be left out.", "The remaining notes are on the crystal's structure and ground state.", "The gap in r²SCAN is typically 20 to 30% too narrow, by our tests."], "caution": "Some of these results are doubtful; see the notes after them.", "values": {"host_band_gap_eV": 4.74, "stable_charges": [1, 0, -1], "transition_levels": [{"charges": "+1/0", "above_valence_band_eV": 1.08, "below_conduction_band_eV": 3.66}, {"charges": "0/-1", "above_valence_band_eV": 3.12, "below_conduction_band_eV": 1.62}]}, "structure": {"cell": {"a": 6.596, "c": 3.555}, "sites": [["Sr", "2c", "1/3", "2/3", 0], ["N", "1a", 0, 0, 0], ["H", "3g", 0.3082, 0, 0.5], ["O", "3f", 0.8102, 0, 0], ["O", "3g", 0.4543, 0, 0.5]], "relaxed_in": "r²SCAN", "starting_structure": "a measured one from the Crystallography Open Database"}, "ground_state": {"method": "r²SCAN", "program": "our DFT code", "energy_above_hull_meV_per_atom": 0, "magnetic_order": "none"}, "notes_on_the_results": {"notes": ["Charges from +1 to −1 were calculated, in a supercell of 72 atoms whose images lie 9.7 Å apart. There, at one mean-value k-point, away from Γ, VASP relaxed about 13 defect structures with PBEsol, and then, with r²SCAN, the best at each charge that the defect held. A relaxation stops, often at its first step in the second functional, once it is predicted to gain under 4 meV more in the first or 8 meV in the second, and that gain is counted. One that runs out of steps may have up to 50 meV left. The size correction (after Kumagai and Oba) uses a static permittivity of 7.8 to 8.8 by axis.", "VASP then ran HSE06 on three of the defect's structures and on the perfect cell, with the atoms held. Those are the states that were stable in r²SCAN or might become so, and the hybrid hasn't tested any other charge. The valence-band top is the perfect cell's highest level, moved by r²SCAN's step from its k-point to the true top, and the gap of 4.7 eV is HSE06's by our DFT code.", "As the Fermi level rises through the gap, the defect's charge goes from +1 to 0, then −1. (+1/0) lies 1.08 eV above the valence-band top and 3.66 eV below the conduction-band bottom. (0/−1) lies 3.12 eV above the valence-band top and 1.62 eV below the conduction-band bottom.", "Counting from the valence-band top, the study from r²SCAN's energies, in the same gap, has (+1/0) at 1.05 eV; (0/−1) at 2.97 eV.", "At a charge of −1, its nearest O (at first 0.96 Å away) moves about 0.25 Å outwards. At a charge of 0, with one unpaired electron and 95% of the atoms' spin on one O, its nearest O (at first 0.96 Å away) moves about 0.1 Å outwards. At a charge of +1, one O atom nearby moves 1.5 Å towards the site, and then has 1 O at 1.41 Å and 1 N at 1.42 Å.", "At a charge of −1 at least one starting structure didn't settle, or rearranged the whole cell, and is left out.", "In the study in r²SCAN, the last hole at a charge of +1 is bound hardly more deeply, if at all, than one that traps itself in the perfect crystal, which gains 0.91 eV with its self-interaction avoided. So it may belong or pass to the host, and that charge may not be stable. HSE06 often makes so wide a gap too narrow, by a few tenths of an eV or, in the widest, by over 2 eV, so levels may lie further from one edge or both than is given, and one just inside the true gap may be missed.", "At positive charges the search also started with the atom that has lost its H bonded to a neighbouring one. A lower form that none of the starts leads to isn't ruled out."], "on_the_method": {"known_error": "This sort of defect wasn't checked systematically, but donors' levels deeper than 0.1 eV were 0.3 eV from measured ones on average, and anion vacancies' 0.5 eV."}}, "run_times": {"this_property": ["Our DFT code, r²SCAN single point (12 atoms, 112 k-points): 6 s on 4 vCPUs (AMD EPYC).", "Our DFT code, HSE06 single point with band energies (12 atoms, 54 k-points, bands at 2 k-points): 23 s on 16 vCPUs (AMD EPYC).", "Our DFT code, r²SCAN single point with band energies (12 atoms, 200 k-points, bands at 4 k-points): 7 s on 4 vCPUs (AMD EPYC).", "Our DFT code, r²SCAN DFPT Γ-point phonons, permittivity and Born charges with their ground state (12 atoms, 112 k-points, further k-points of its own for the field's response): 17 s on 16 vCPUs (AMD EPYC).", "pydefect, finite-size charge corrections, 15 runs: 2 to 5 s each on 4 vCPUs, summing to 43 s.", "Its runs, timed or not, include those on the perfect crystal, and the semilocal search for the defect's structures."]}}